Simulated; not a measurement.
{"formula": "PdAsTe4", "space_group": "P2/m", "property": "plasma frequency and Fermi velocity", "method": {"name": "r²SCAN+rVV10", "program": "The DFT code and BoltzTraP2 26.3.1", "known_error": "In our tests on 28 metals, its plasma frequencies missed the measured ones by 13% in the median and were mostly too high, most of all in the magnets Fe and FeSn, at 1.7 and 2.6 times the measured."}, "notes": ["BoltzTraP2 interpolated the bands from 15487 irreducible k-points. The sums over the Fermi surface are at 300 K, without spin–orbit coupling. The plasma frequency is Drude's, unscreened. All electrons are taken to have one mean free path λ, which isn't calculated. Correlations that make electrons heavier are left out."], "values": {"plasma_frequency_eV": 3.42, "rms_fermi_velocity_1e5_m_per_s": 4.81, "resistivity_times_mean_free_path_1e-16_ohm_m2": 21.6, "lowest_plasma_frequency_eV": 3.18, "highest_plasma_frequency_eV": 3.8, "resistivity_times_mean_free_path_along_best_axis_1e-16_ohm_m2": 18.1, "resistivity_times_mean_free_path_along_worst_axis_1e-16_ohm_m2": 25.4}, "structure": {"cell": {"a": 6.511, "b": 3.948, "c": 6.708, "beta": 110.75}, "sites": [["Pd", "1a", 0, 0, 0], ["As", "1f", 0, 0.5, 0.5], ["Te", "2m", 0.2715, 0, 0.7729], ["Te", "2n", 0.2526, 0.5, 0.2379]], "relaxed_in": "r²SCAN+rVV10", "starting_structure": "a calculated one from the Alexandria database"}, "ground_state": {"method": "r²SCAN+rVV10", "program": "dft", "energy_above_hull_meV_per_atom": 80, "magnetic_order": "none"}, "notes_on_the_results": {"notes": ["The plasma frequency is 3.80 eV at 12° from the normal to the bc plane, 3.26 at 12° from c and 3.18 along b, with a root mean square of 3.42. On their own k-mesh, these sums have 0.52 states per eV and atom at the Fermi level.", "The resistivity times λ is 18.1 × 10⁻¹⁶ Ω m² at 8° from the normal to the bc plane, 22.7 at 8° from c and 25.4 along b, with a harmonic mean of 21.6."]}, "run_times": {"this_property": ["r²SCAN+rVV10 single point with band energies, 21 runs (6 atoms, 270 k-points): from 9 s (bands at 134 k-points) to 41 s (bands at 2,213 k-points) on 16 vCPUs, summing to 7.3 min.", "BoltzTraP2, band interpolation and Boltzmann transport, 4 runs (6 atoms, 6 bands): from 4 s (365 irreducible k-points) to 40 s (2,610 irreducible k-points) on 4 vCPUs (AMD EPYC), summing to 56 s.", "BoltzTraP2, band interpolation and Boltzmann transport, 2 runs (6 atoms, 6 bands): 2.8 min (7,488 irreducible k-points) and 13 min (15,487 irreducible k-points) on 32 vCPUs.", "Together these used 11 vCPU-hours."]}}